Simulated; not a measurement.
{"formula": "Rb2NaCrF6", "space_group": "Fm-3m", "property": "dielectric response", "method": {"name": "r²SCAN+U (U = 1 eV on Cr) finite displacements for the vibrations and the Born charges, by forces and Berry phases, and HSE06 perturbation theory for the electronic permittivity, at 0 K, in its magnetic order", "program": "dft", "known_error": "In our tests of this method on magnetic insulators in which HSE06 gave a value, most of them with a U, the electronic permittivity was typically 5% from the measured one (12 crystals, whose mean errors reached 10%), and the static one typically 7% (15, many measured at room temperature, whose mean errors reached 21%)."}, "notes": ["Perturbation theory here doesn't take r²SCAN with spin, so the electronic permittivity is HSE06's, on the same structure.", "The indices and the reflectance, at normal incidence, hold well below the gap and above the vibrations, and the polarisability is by Clausius and Mossotti's relation.", "Tensors have x along a and y in the plane of a and b, and a Born tensor is that of the atom at its site's listed position, with a row for each direction of the field.", "The listed frequencies are harmonic, at Γ and transverse, with each degenerate set given once. Stability away from Γ wasn't calculated.", "The remaining notes are on the crystal's structure and ground state.", "In our tests on five chlorides and bromides, the gap in r²SCAN with a U was up to 1.5 eV too narrow. We have tested no fluoride, whose gap may be several eV too narrow.", "r²SCAN+U can choose the wrong magnetic order, or give one to a crystal that really has none."], "caution": "The crystal's structure or ground state is in some doubt; see the notes after the results.", "structure": {"cell": {"a": 8.398}, "sites": [["Rb", "8c", 0.25, 0.25, 0.25], ["Na", "4a", 0, 0, 0], ["Cr", "4b", 0.5, 0.5, 0.5], ["F", "24e", 0.2712, 0, 0]], "relaxed_in": "r²SCAN+U (U = 1 eV on Cr)", "starting_structure": "a measured one from the Crystallography Open Database"}, "values": {"static_permittivity": 5.6, "electronic_permittivity": 2.14, "ionic_permittivity": 3.46, "refractive_index": 1.46, "principal_refractive_indices": [1.463, 1.463, 1.463], "birefringence": 0.0, "reflectance_below_the_gap": 0.035, "electronic_polarisability_Å3_per_formula_unit": 9.74, "static_permittivity_tensor": [[5.6, 0, 0], [0, 5.6, 0], [0, 0, 5.6]], "electronic_permittivity_tensor": [[2.14, 0, 0], [0, 2.14, 0], [0, 0, 2.14]], "born_charges_e": [{"site": "Rb", "mean": 1.23}, {"site": "Na", "mean": 1.2}, {"site": "Cr", "mean": 2.82}, {"site": "F", "mean": -1.08, "tensor": [[-1.57, 0, 0], [0, -0.84, 0], [0, 0, -0.84]]}], "infrared_active_frequencies_cm-1": [114, 216, 300, 514], "permittivity_that_each_adds": [1.86, 1.0, 0.06, 0.54], "other_optical_frequencies_cm-1": [94, 98, 203, 257, 430, 536], "highest_polar_longitudinal_frequency_cm-1": 583}, "ground_state": {"method": "r²SCAN+U", "program": "dft", "energy_above_hull_meV_per_atom": 0, "magnetic_order": "ferromagnetic", "kind_of_order_is_decided_in_this_method": false}, "notes_on_the_results": {"notes": ["Of the 3.46 that the ions add to the mean permittivity, 1.86 comes from the vibration at 114 cm⁻¹ (kinetic energy 52% Rb, 29% F and 13% Cr), 1.00 from that at 216 cm⁻¹ (82% Na and 17% F) and 0.54 from that at 514 cm⁻¹ (54% F and 46% Cr). The polar vibrations' mean frequency, weighted by what each adds and taken over inverse squares, is 144 cm⁻¹.", "The lowest optical vibration's kinetic energy is 100% Rb, and the highest one's 100% F.", "The structure's symmetry forbids piezoelectricity.", "For comparison, the crystal was relaxed again and calculated wholly in PBEsol, with a U of 2.8 eV on Cr. Its volume there is 0.3% larger. Its gap on the k-mesh is then 3.64 eV. That gives a mean electronic permittivity of 2.30 and a static one of 6.59, with the lowest vibration at 79 cm⁻¹. That relaxation, and any run in PBEsol with phonons or Berry phases, count in this record's times, but not in its values.", "The remaining notes are on the crystal's structure and ground state.", "The magnetic order is undecided, since the lowest states are too close to rank with confidence.", "The gap depends on the order: in r²SCAN+U and on the same k-points, another state, with opposed spins and no net moment, has a gap that is 0.07 eV wider."]}, "run_times": {"this_property": ["r²SCAN+U finite-difference Γ-point phonons with their ground state (10 atoms, 4×4×4 k-mesh, spin-polarised): 25 s on 16 vCPUs (AMD EPYC).", "r²SCAN+U single point with Berry-phase polarisation, 7 runs (10 atoms, 4×4×4 k-mesh, spin-polarised): 8 to 16 s each on 4 vCPUs (AMD EPYC), summing to 90 s.", "HSE06 single point (10 atoms, 16 k-points, spin-polarised): 9 s on 16 vCPUs (AMD EPYC).", "HSE06 DFPT permittivity and Born charges with their ground state (10 atoms, 16 k-points, further k-points of its own for the field's response, spin-polarised): 69 s on 16 vCPUs (AMD EPYC).", "PBEsol+U single point, 2 runs (10 atoms, spin-polarised): 5 s (4×4×4 k-mesh) and 8 s (7×7×7 k-mesh) on 4 vCPUs (AMD EPYC).", "PBEsol+U relaxation (10 atoms, 4×4×4 k-mesh, spin-polarised, 5 steps): 10 s on 4 vCPUs (AMD EPYC).", "PBEsol+U single point with band energies, 3 runs (10 atoms, 7×7×7 k-mesh, spin-polarised): from 9 s (bands at 33 k-points) to 11 s (bands at 11 k-points) on 4 vCPUs (AMD EPYC), summing to 29 s.", "PBEsol+U DFPT Γ-point phonons, permittivity and Born charges with their ground state (10 atoms, 4×4×4 k-mesh, further k-points of its own for the field's response, spin-polarised): 59 s on 4 vCPUs (AMD EPYC).", "Together these used 41 vCPU-minutes."]}}